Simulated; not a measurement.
{"formula": "Y3SeO7", "space_group": "C222_1", "property": "optical response and colour of a metal", "method": {"name": "r²SCAN", "program": "dft", "known_error": "In our tests on 21 metals, its reflectance near 633 nm missed the measured one by 4 percentage points in the median, but by 19 to 28 in copper, TiN and AuAl₂, and in an earlier test by 38 in VN."}, "notes": ["The spectrum is that of independent particles, without local fields or spin–orbit coupling. The free electrons' damping isn't calculated, but taken as 0.1 eV. The transitions between bands are smeared by 0.1 eV, and their lifetimes, which would smooth peaks and dips, are left out.", "A reflectance is a flat surface's at normal incidence, and the colour is that of its mirror reflection in daylight. They and ε are means over polarisations. The film is free-standing and has that mean ε, and the sunlight is AM1.5G. The sphere is far smaller than the wavelength, and a value for a range is a mean over photon energy.", "The lowest plasmon is taken as the first energy at which ε₁ rises through zero with an ε₂ under 2, or under 5 if that zero is sharp. The strongest peak of energy loss can lie far higher."], "values": {"unscreened_plasma_energy_of_free_electrons_eV": 1.42, "least_unscreened_plasma_energy_over_polarisations_eV": 0.66, "polarisation_of_plasmon_and_onset": "along c", "lowest_plasmon_eV": 1.02, "interband_onset_eV": 3.04, "width_of_clear_window_above_plasmon_eV": 2.02, "reflectance_percent": {"450 nm": 15, "550 nm": 15, "633 nm": 14, "650 nm": 14}, "permittivity_at_633_nm": {"ε1": 4.8, "ε2": 0.14}, "interband_ε2": {"0.5 eV": 0.24, "0.75 eV": 0.22, "1 eV": 0.28, "1.25 eV": 0.04, "1.5 eV": 0.0, "2 eV": 0.17, "3 eV": 0.97, "5 eV": 1.5}, "colour_CIELAB": {"L*": 45, "a*": -1, "b*": -1, "C*": 1}, "sunlight_absorbed_by_an_opaque_piece_percent": 84, "daylight_through_a_10_nm_film_percent": 90, "width_of_hyperbolic_range_eV": 0.62, "absorption_of_a_small_sphere_in_water_um2_per_um3": {"400 to 700 nm": 2.2, "700 to 1350 nm": 0.79}, "mean_interband_ε2_from_800_to_2500_nm": 0.15}, "structure": {"cell": {"a": 7.458, "b": 10.37, "c": 7.379}, "sites": [["Y", "4a", 0.0365, 0, 0], ["Y", "8c", 0.235, 0.2668, 0.7547], ["Se", "4a", 0.5087, 0, 0], ["O", "4b", 0, 0.1301, 0.25], ["O", "4b", 0, 0.5545, 0.25], ["O", "4b", 0, 0.8608, 0.25], ["O", "8c", 0.1772, 0.3777, 0.0316], ["O", "8c", 0.2027, 0.3735, 0.4788]], "relaxed_in": "r²SCAN", "starting_structure": "a calculated one from the Alexandria database"}, "ground_state": {"method": "r²SCAN", "program": "dft", "energy_above_hull_meV_per_atom": 118, "magnetic_order": "none"}, "notes_on_the_results": {"notes": ["The free electrons' plasma energy is 1.42 eV (0.7 along a, 0.8 along b and 2.2 along c). The plasmon is given for light polarised along c, where the crystal conducts best. With the transitions between bands, the lowest plasmon lies at 1.02 eV, where that polarisation's ε₁ rises through zero and ε₂, with the free electrons' part, is 0.47. By axis, the lowest plasmons are: none under 8 eV (a zero at 0.27 eV is too damped) along a, 0.35 eV along b and 1.02 eV along c.", "Up to 8 eV, the mean ε₂ of the transitions between bands has local peaks of 2.0 at 4.8 eV and 7.2 at 7.7 eV. For light polarised along c, the ε₂ of the transitions between bands first reaches 1 at 3.04 eV. It stays under 1 from the plasmon up to 3.04 eV, which is a clear window of 2.02 eV.", "At 633 nm, depending on the polarisation, it reflects 15% along a, 15% along b and 12% along c, a contrast of 4 points by the unrounded values.", "Between 0.5 and 5 eV, a small sphere of it in water absorbs with its most prominent peak at 0.78 eV, where its cross-section for each volume is 27 μm² per μm³ and ε is −3.4 + 1.0i for the polarisation that absorbs most. The sphere's plasmon needs ε₁ near −3.5 and a small ε₂.", "From 0.34 eV to 0.96 eV the crystal is hyperbolic: ε₁ is negative for one polarisation and positive for another, and in both larger in size than ε₂. The loss matters least at 0.59 eV, where ε is 3.8 + 0.77i along a, 2.9 + 0.42i along b and −9.3 + 2.4i along c. Its lower end is set by the positive ε₁, and just beyond it ε is 1.6 + 1.7i along a. Its upper end is set by the negative ε₁, and just beyond it ε is −0.54 + 0.55i along c.", "The remaining notes are on the crystal's structure and ground state.", "The ground state's Fermi level lies about 0.7 eV above a gap of about 0.9 eV, with 2 electrons between them for every 22 atoms, and about 1.1 eV below a gap of about 1.9 eV, with 2 holes between them for every 22 atoms."]}, "run_times": {"this_property": ["r²SCAN single point with independent-particle optics (22 atoms, 240 k-points, 120-point k-mesh for the optics, 212 bands, k·p interpolation between the k-points): 53 s on 16 vCPUs (AMD EPYC)."]}}